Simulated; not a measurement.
{"formula": "Ni2AgAl3", "space_group": "P4/mmm", "property": "electric field gradients and quadrupole couplings", "method": {"name": "r²SCAN", "program": "our DFT code", "known_error": "In our tests on 74 crystals, 83 quadrupole couplings of various elements lay typically 10% from the measured ones, and within 25% four times in five, though small ones can be far off."}, "notes": ["The gradients are for atoms at rest. Vzz is the tensor's principal value of largest size. A coupling is the size of eQVzz/h, for the isotope's tabulated quadrupole moment Q (Stone, IAEA, INDC(NDS)-0833, 2021). A site's number counts its element's sites in the structure's order.", "The gradient at Ni is less sure than the known error says. In our repeats of gradients over 0.3 × 10²¹ V/m² that passed our other checks, our DFT code's and VASP's sizes differed by over a quarter at 17 of 48 sites of Ni and 12 of 44 of Ir, against 4% of all others."], "caution": "Some of these results are doubtful; see the notes after them.", "values": {"sites": {"Ni": {"Vzz_1e21_V_per_m2": 0.49, "asymmetry": 0.0, "isotope": "61Ni", "quadrupole_coupling_size_MHz": 1.93, "highest_NQR_line_MHz": 0.967}, "Ag": {"Vzz_1e21_V_per_m2": 2.3, "asymmetry": 0.0}, "Al1": {"Vzz_1e21_V_per_m2": 0.33, "asymmetry": 0.0, "Vzz_axis": "along c", "isotope": "27Al", "quadrupole_coupling_size_MHz": 1.16, "highest_NQR_line_MHz": 0.349}, "Al2": {"Vzz_1e21_V_per_m2": 0.71, "asymmetry": 0.0, "Vzz_axis": "along c", "isotope": "27Al", "quadrupole_coupling_size_MHz": 2.5, "highest_NQR_line_MHz": 0.751}}}, "structure": {"cell": {"a": 2.875, "c": 9.582}, "sites": [["Ni", "2g", 0, 0, 0.3491], ["Ag", "1a", 0, 0, 0], ["Al", "1d", 0.5, 0.5, 0.5], ["Al", "2h", 0.5, 0.5, 0.2042]], "relaxed_in": "r²SCAN", "starting_structure": "a calculated one from the Alexandria database"}, "ground_state": {"method": "r²SCAN", "program": "our DFT code", "energy_above_hull_meV_per_atom": 73, "magnetic_order": "none"}, "notes_on_the_results": {"notes": ["By Löwdin's projections, Al1's p orbital along the axis of Vzz holds 0.79 electrons, and the two across it 0.83 each on average; Al2's p orbital along the axis of Vzz holds 0.86 electrons, and the two across it 0.83 each on average. These counts move charge from anions to cations, so they compare only between sites with like neighbours, and to about 0.03 electron. In our tests an imbalance of under 0.2 electron followed the gradient poorly.", "At Ni and Ag, a coarser mesh of k-points may change the gradient by up to a quarter, or by 0.04 × 10²¹ V/m² where it is small."]}, "run_times": {"this_property": ["Our DFT code, r²SCAN single point with electric field gradients (6 atoms, 4,704 k-points): 10 s on 16 vCPUs (AMD EPYC).", "Our DFT code, r²SCAN single point with electric field gradients (6 atoms, 2,312 k-points): 16 s on 4 vCPUs (AMD EPYC).", "Our DFT code, r²SCAN single point (6 atoms, 1,152 k-points): 15 s on 4 vCPUs (AMD EPYC).", "Together these used 4.7 vCPU-minutes."]}}